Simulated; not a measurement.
{"material": "amorphous Ta₅₆Pb₂₉Ti₈Ge₇ oxide", "nominal_atomic_percent": {"Ge": 2.34, "O": 66.56, "Pb": 9.7, "Ta": 18.73, "Ti": 2.68}, "how_its_cells_were_made": "The learned potential PET-MAD-S 1.6 cooled 6 melts of about 98 atoms (starting temperature 4200 to 4500 K) at 93 to 99 K/ps, with its pressure corrected to DFT's, to 45% of their starting temperature, and then to 300 K in a few ps. VASP, in r²SCAN+rVV10 without spin, then relaxed each glass's atoms and volume at 0 K. Springs kept the hot anions from pairing. So fast a quench leaves more disorder than a real glass has, and the composition may really crystallise or unmix.", "cell": "Number 5 of 6. One cell's values scatter about the glass's.", "atoms_in_the_cell": {"Ge": 2, "O": 65, "Pb": 10, "Ta": 18, "Ti": 3}, "structure": {"method": "A learned potential's quench, last relaxed in r²SCAN+rVV10 by our DFT code.", "cubic_cell_side_angstrom": 11.52, "positions_angstrom": {"Ge": [[11.07, 3.33, 9.81], [4.9, 1.48, 2.16]], "O": [[8.66, 6.59, 3.86], [2.45, 10.05, 8.73], [5.87, 9.25, 2.1], [11.27, 2.4, 3.34], [5.01, 5.52, 10.13], [4.87, 10.15, 7.93], [10.57, 11.4, 2.82], [4.29, 1.37, 0.6], [2.71, 5.8, 8.66], [3.68, 1.99, 3.33], [0.41, 2.97, 11.27], [8.0, 1.93, 8.12], [10.45, 0.67, 0.04], [10.32, 0.78, 5.33], [1.9, 0.69, 7.1], [8.71, 6.69, 10.57], [11.51, 5.05, 9.58], [11.26, 9.34, 4.75], [8.1, 4.6, 2.12], [7.42, 1.86, 11.04], [6.42, 9.89, 4.72], [7.4, 11.36, 6.45], [0.05, 2.36, 8.4], [10.27, 9.54, 0.54], [2.59, 9.51, 5.92], [1.3, 9.47, 1.86], [7.81, 11.05, 1.28], [8.96, 8.59, 5.87], [1.44, 7.84, 10.63], [7.13, 4.31, 11.23], [8.75, 3.26, 4.41], [1.57, 0.07, 4.13], [4.99, 5.08, 7.17], [8.73, 9.16, 3.22], [1.44, 5.95, 1.06], [6.47, 7.23, 8.91], [3.05, 3.75, 10.61], [2.21, 7.45, 3.71], [7.41, 4.95, 8.72], [3.67, 10.12, 0.24], [6.16, 2.71, 2.15], [5.53, 3.05, 9.11], [5.96, 5.05, 3.96], [4.45, 0.14, 5.85], [3.02, 3.2, 7.7], [6.25, 7.72, 6.46], [7.76, 5.3, 6.02], [7.51, 9.51, 8.21], [1.39, 0.86, 1.63], [11.03, 6.64, 5.37], [1.1, 10.67, 10.97], [0.66, 4.43, 6.73], [7.96, 0.45, 3.92], [3.48, 7.71, 1.31], [0.46, 7.17, 7.95], [8.98, 2.13, 1.86], [1.88, 3.57, 2.19], [11.09, 7.43, 2.65], [6.22, 7.21, 0.29], [5.58, 0.18, 3.18], [1.76, 2.57, 5.1], [4.21, 8.36, 10.06], [9.36, 3.41, 9.93], [6.25, 9.78, 10.77], [6.1, 2.34, 5.31]], "Pb": [[3.15, 9.89, 3.67], [4.41, 3.78, 5.06], [2.35, 1.47, 11.0], [10.31, 5.57, 7.39], [1.78, 6.6, 6.12], [8.5, 11.3, 10.78], [11.34, 4.28, 1.47], [9.11, 7.74, 1.11], [9.45, 0.4, 7.51], [3.5, 4.88, 1.05]], "Ta": [[9.49, 1.73, 3.62], [4.93, 8.67, 0.59], [1.48, 7.6, 2.06], [3.15, 10.8, 7.06], [10.1, 7.83, 4.32], [7.33, 10.33, 2.86], [2.41, 9.43, 10.47], [6.57, 5.97, 7.27], [7.44, 3.0, 9.48], [7.77, 4.93, 3.96], [7.33, 9.28, 6.31], [1.7, 1.98, 3.18], [4.04, 4.32, 9.14], [11.4, 10.96, 0.97], [1.43, 2.69, 6.96], [5.81, 9.07, 9.13], [7.0, 6.07, 10.5], [6.17, 0.54, 5.15]], "Ti": [[1.2, 6.42, 9.38], [7.57, 3.07, 1.11], [11.39, 11.08, 4.42]]}}, "density": {"method": "The volume that VASP's r²SCAN+rVV10 gave after the learned potential's quench.", "known_error": "It was 4% from the measured density (root mean square) in 45 oxide glasses and dense films.", "g_per_cm3": 7.23}, "thermal_conductivity": {"method": "Calculated by the harmonic theory of Allen and Feldman, in r²SCAN+rVV10 without spin, by our plane-wave PAW DFT code. That relaxed the cell's atoms again at its volume, to 0.003 eV/Å, and found its force constants by perturbation theory, at 500 eV and Γ. They were interpolated to 4×4×4 wavevectors, with the long-ranged forces of the Born charges. A mode's diffusivity sums its couplings to the others by the heat flux, and we gave that sum's delta function a Gaussian's standard deviation of 0.98 meV, which is four spacings of the lower half of the modes. The modes have Bose–Einstein statistics, and the structure is frozen at every temperature. Anharmonicity, the long free paths of sound waves, any electrons' heat and a film's interfaces are left out.", "known_error": "It usually reads low, and it failed its check on films. For about 55 bulk oxide glasses at room temperature, it gave a median 0.8 of the measured value, and 0.65 to 1.1 for eight in ten. About a quarter of those were measured as diffusivities, which we multiplied by our own heat capacities. For 19 oxide and nitride films the median was 0.8 too, but that range was 0.5 to 1.6, and it predicted the changes between one laboratory's films no better than assuming none. In–Zn and In–Ga–Zn oxides read 0.45 to 0.75, and no oxide of Hf or Zr could be checked. Other temperatures are nearly unchecked, and the cold values can be much lower still, as Si₃N₄'s was at 100 K.", "at_300_k_w_per_m_k": 0.531, "along_x_y_and_z_at_300_k_w_per_m_k": [0.57, 0.494, 0.529], "by_temperature_w_per_m_k": {"100 K": 0.281, "150 K": 0.376, "200 K": 0.444, "250 K": 0.494, "300 K": 0.531, "400 K": 0.579, "500 K": 0.607, "600 K": 0.625}}, "dielectric_response": {"method": "Perturbation theory in r²SCAN+rVV10 by our DFT code, on a shifted 2×2×2 mesh, with the ions' part from the harmonic modes at Γ. One soft mode can dominate that part in a cell.", "known_error": "These weren't themselves checked against measurements. In 356 oxide cells both constants were a median 2% above those of a method in VASP, whose static constant erred by about 25% against measured oxides. That one was 1.6 to 1.8 times too high for five of nine films with much La or Zr, and only 0.4 to 0.6 of the four highest measured constants, those of Nb₂O₅, SrTa₂O₆, LaLuO₃ and a bismuth borate.", "electronic_dielectric_constant": 4.24, "static_dielectric_constant": 20.4, "mean_born_charges_e": {"Ge": 3.77, "O": -2.48, "Pb": 3.12, "Ta": 6.07, "Ti": 4.37}}, "run_times": ["r²SCAN+rVV10 relaxation, perturbation theory with a field and Allen–Feldman sums in our DFT code (98 atoms): 863 s on 16 vCPUs (AMD EPYC)."]}